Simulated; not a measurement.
{"formula": "TlMo3Se3", "space_group": "P6_3/m", "property": "orbital make-up of the electronic states", "method": {"name": "r²SCAN+rVV10, with Löwdin's projections of the states", "program": "our DFT code", "known_error": "In our tests on 61 crystals, our DFT code and VASP agreed within 0.05 eV on a centre and 1 point on a share nine times in ten, but another choice of orbitals often changes a share by 10 to 60% of itself, and typically moves a centre by 0.1 eV, or by 0.3 for an early metal's d and 0.7 for a metal's p."}, "notes": ["Our DFT code projects the states on free atoms' orbitals, made orthogonal by Löwdin's method, and our own script averages over energy, so counts and shares are approximate.", "A shell's centre is the mean energy of the middle 80% of its filled states, over all its element's atoms, and its marks are the means around their 10% and 90% points. Its count includes its share of the bonds, so a formally empty shell has one too.", "Energies are from the Fermi level, and states are counted down to −17 eV. A shell may have gaps between its marks, so its centre is a mean and needn't be a level. Weight in a distant band can pull a mark far out, and the centre too.", "Densities of states are of both spins, and are converged to about 5%, except beside narrow peaks and in dips. Those at the Fermi level are averaged over about 0.1 eV, so beside a steep edge they take in its tail.", "The rest of the states lies in shells that aren't named, such as most elements' outer s, or in no orbital, as between the atoms. Most metals' empty p shells aren't projected on, so their neighbours' counts and shares take in part of that weight.", "These states are calculated without spin–orbit coupling, which would split Se 4p and Tl 6p."], "caution": "The crystal's structure or ground state is in some doubt; see the notes after the results.", "structure": {"cell": {"a": 8.982, "c": 4.483}, "sites": [["Tl", "2c", "1/3", "2/3", 0.25], ["Mo", "6h", 0.1509, -0.0323, 0.25], ["Se", "6h", -0.0662, 0.6341, 0.25]], "relaxed_in": "r²SCAN+rVV10", "starting_structure": "a calculated one from the Materials Project"}, "values": {"filled_shells": {"Tl 6s": {"electrons_per_atom": 1.9, "centre_eV": -5.78, "lower_mark_eV": -7.3, "upper_mark_eV": -2.7}, "Tl 6p": {"electrons_per_atom": 1.0, "centre_eV": null, "lower_mark_eV": null, "upper_mark_eV": -2.0}, "Mo 4d": {"electrons_per_atom": 5.2, "centre_eV": -3.19, "lower_mark_eV": -6.1, "upper_mark_eV": -1.5}, "Se 4p": {"electrons_per_atom": 4.4, "centre_eV": -4.01, "lower_mark_eV": -6.2, "upper_mark_eV": -1.8}}, "states_at_the_fermi_level_per_eV_per_atom": 0.016, "mean_states_per_eV_per_atom_in_ranges_from_the_fermi_level": {"−1.5 to 0 eV": 0.21, "−0.3 to 0 eV": 0.041, "0 to 0.3 eV": 0.015, "0 to 1.5 eV": 0.65}, "shares_at_the_fermi_level_percent": {"Mo 4d": 82, "Se 4p": 11, "Tl 6p": 5, "the rest": 2}, "states_at_the_fermi_level_per_eV_per_atom_of_its_element": {"Tl 6s": 0.0, "Tl 6p": 0.005, "Mo 4d": 0.03, "Se 4p": 0.004}}, "ground_state": {"method": "r²SCAN+rVV10", "program": "our DFT code", "energy_above_hull_meV_per_atom": 0, "magnetic_order": "none"}, "notes_on_the_results": {"notes": ["Part of Tl 6p lies far down, among the s bands, which pull its lower mark down to −14.3 eV, and can pull its centre too, which comes out at −5.84 eV, so neither is given as a value.", "Within 1.5 eV of the Fermi level the density of states, per eV and atom and averaged over about 0.1 eV, is highest (1.22) at +1.25 eV. Unaveraged, it is under 0.002, as in a gap or a very light band, from about −0.17 to +0.17 eV.", "The remaining notes are on the crystal's structure and ground state.", "The crystal's relaxation moved far from the starting structure.", "The ground state's bands, in r²SCAN+rVV10, touch or overlap only slightly, and that functional can close a real gap."]}, "run_times": {"this_property": ["Our DFT code, r²SCAN+rVV10 single point with density of states (14 atoms, 112 k-points, 1,215-point k-mesh for the density of states): 34 s on 16 vCPUs (Intel Xeon)."]}}